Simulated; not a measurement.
{"formula": "Ca2VN3", "space_group": "C2/c", "property": "electric field gradients and quadrupole couplings", "method": {"name": "r²SCAN", "program": "dft", "known_error": "In our tests on 74 crystals, 83 quadrupole couplings of various elements lay typically 10% from the measured ones, and within 25% four times in five, though small ones can be far off."}, "notes": ["The gradients are for atoms at rest. Vzz is the tensor's principal value of largest size. A coupling is the size of eQVzz/h, for the isotope's tabulated quadrupole moment Q (Stone, IAEA, INDC(NDS)-0833, 2021). A site's number counts its element's sites in the structure's order.", "The remaining notes are on the crystal's structure and ground state.", "The gap in r²SCAN is typically 20 to 30% too narrow, by our tests."], "caution": "Some of these results are doubtful; see the notes after them.", "structure": {"cell": {"a": 5.579, "b": 10.386, "c": 11.581, "beta": 92.18}, "sites": [["Ca", "8f", 0.2287, 0.1127, 0.4229], ["Ca", "8f", 0.2409, 0.2029, 0.8526], ["V", "8f", 0.2338, 0.4999, 0.8378], ["N", "4e", 0, 0.0061, 0.25], ["N", "4e", 0, 0.5879, 0.25], ["N", "8f", 0.1777, 0.3371, 0.371], ["N", "8f", 0.2163, 0.0924, 0.0381]], "relaxed_in": "r²SCAN", "starting_structure": "a measured one from the Crystallography Open Database"}, "values": {"sites": {"Ca1": {"Vzz_1e21_V_per_m2": 2.66, "asymmetry": 0.74, "isotope": "43Ca", "quadrupole_coupling_size_MHz": 2.63, "highest_NQR_line_MHz": 0.53}, "Ca2": {"Vzz_1e21_V_per_m2": -2.23, "asymmetry": 0.58, "isotope": "43Ca", "quadrupole_coupling_size_MHz": 2.2, "highest_NQR_line_MHz": 0.456}, "V": {"Vzz_1e21_V_per_m2": 3.52, "asymmetry": 0.93, "Vzz_axis": "at 79° to its shortest bond (to N)", "isotope": "51V", "quadrupole_coupling_size_MHz": 4.43, "highest_NQR_line_MHz": 0.859}, "N1": {"Vzz_1e21_V_per_m2": -1.41, "asymmetry": 0.8, "isotope": "14N", "quadrupole_coupling_size_MHz": 0.695, "highest_NQR_line_MHz": 0.66}, "N2": {"Vzz_1e21_V_per_m2": -1.81, "asymmetry": 0.53, "isotope": "14N", "quadrupole_coupling_size_MHz": 0.893, "highest_NQR_line_MHz": 0.787}, "N3": {"Vzz_1e21_V_per_m2": 2.21, "asymmetry": 0.8, "isotope": "14N", "quadrupole_coupling_size_MHz": 1.09, "highest_NQR_line_MHz": 1.04}, "N4": {"Vzz_1e21_V_per_m2": 2.35, "asymmetry": 0.81, "isotope": "14N", "quadrupole_coupling_size_MHz": 1.16, "highest_NQR_line_MHz": 1.11}}}, "ground_state": {"method": "r²SCAN", "program": "dft", "energy_above_hull_meV_per_atom": 0, "magnetic_order": "none"}, "notes_on_the_results": {"notes": ["By Löwdin's projections, V's d orbitals hold 3.57 electrons, and dxy + dx²−y² − (dxz + dyz)/2 − dz² is +0.14, with z along the axis of Vzz. These counts move charge from anions to cations, so they compare only between sites with like neighbours, and to about 0.03 electron. A positive imbalance makes Vzz more positive, but uneven p orbitals, which aren't counted, often outweigh it.", "Where the asymmetry is near 1, Vzz's sign and axis say little."]}, "run_times": {"this_property": ["r²SCAN single point with electric field gradients (24 atoms, 147 k-points): 10 s on 16 vCPUs (AMD EPYC).", "r²SCAN single point (24 atoms, 147 k-points): 15 s on 16 vCPUs (AMD EPYC).", "Together these used 6.7 vCPU-minutes."]}}